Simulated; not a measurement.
{"formula": "Mg3MoO6", "space_group": "R-3", "property": "spin–orbit splittings at the band edges", "method": {"name": "r²SCAN with spin–orbit coupling", "program": "dft", "known_error": "In our tests on 11 semiconductors with no atom heavier than tellurium, r²SCAN's split-off energies were typically 5% under the measured ones (in Carrier and Wei, arXiv:cond-mat/0403409), while its gaps are usually too narrow, and its spin splittings have had only one test against measurement (Sakano et al., arXiv:1205.3005)."}, "notes": ["The bands, and so the gap, were made self-consistent with spin–orbit coupling, with no atom moved.", "The crystal has an inversion, which with time reversal keeps every level twofold, so no band's spins are split.", "Coordinates of k are in the reciprocal axes of the conventional cell.", "The remaining notes are on the crystal's structure and ground state.", "The gap in r²SCAN is typically 20 to 30% too narrow, by our tests."], "caution": "The crystal's structure or ground state is in some doubt; see the notes after the results.", "values": {"r²SCAN_gap_without_the_coupling_eV": 2.81, "r²SCAN_gap_with_the_coupling_eV": 2.8, "valence_top_at": "zone-boundary point k = (0, 1, 0.5)", "conduction_bottom_at": "zone-boundary point k = (0.5, 0.5, 0)", "valence_spin_splitting_meV": 0, "valence_spin_splitting_coefficient_α_eV_Å": 0, "conduction_spin_splitting_meV": 0, "conduction_spin_splitting_coefficient_α_eV_Å": 0}, "structure": {"cell": {"a": 8.607, "c": 10.115}, "sites": [["Mg", "18f", 0.0429, 0.2701, 0.2063], ["Mo", "3a", 0, 0, 0], ["Mo", "3b", 0, 0, 0.5], ["O", "18f", 0.0214, 0.1865, 0.8861], ["O", "18f", 0.0241, 0.1975, 0.3971]], "relaxed_in": "r²SCAN", "starting_structure": "a calculated one from the Alexandria database"}, "ground_state": {"method": "r²SCAN", "program": "dft", "energy_above_hull_meV_per_atom": 61, "magnetic_order": "none"}, "notes_on_the_results": {"notes": ["Without the coupling, neither edge is a threefold level that lies clear of the other bands, so no split-off energy is given.", "The remaining notes are on the crystal's structure and ground state.", "Another structure of this formula, one from Alexandria in space group R3, lies 17 meV per atom below the crystal."]}, "run_times": {"this_property": ["r²SCAN+SOC single point with band energies (20 atoms, 54 k-points, with a search for the band edges over many further k-points): 11 s on 16 vCPUs (AMD EPYC)."]}}